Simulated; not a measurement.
{"formula": "AcPdAs", "space_group": "P6_3/mmc", "property": "relaxed structure and formation energy", "method": {"name": "r²SCAN", "program": "dft", "known_error": "On compounds other than oxides and halides in our tests, it missed measured formation enthalpies by 0.06 eV per atom and volumes by 1.6% on average."}, "notes": ["A learned potential took the relaxation's first steps, and DFT finished it. No distortion of lower symmetry was looked for, except any that an order of spins or orbitals brings, so the crystal may be unstable against one.", "The values with spin–orbit coupling rest on a further run, with no atom moved. All the others leave it out.", "The hull is built from a list of measured and predicted phases of these elements, in the same method. Most of those were relaxed by a learned potential and then loosely by DFT, which in a few left the potential's cell as it was.", "In our tests the cohesive energies of 22 transition metals missed by 0.4 eV per atom on average, and a compound carries its elements' errors in proportion.", "The states at the Fermi level are averaged over about 0.1 eV.", "The formation energy is relative to fcc Ac, fcc Pd (ferromagnetic in r²SCAN, unlike the real metal; the moments lower that metal by about 10 meV per Pd atom) and black As (not its usual form).", "Our list of phases has no other structure of this formula, so none was compared.", "Actinium has no stable isotope, so this crystal is radioactive."], "values": {"formation_energy_eV_per_atom": -1.364, "energy_above_hull_meV_per_atom": 0, "cohesive_energy_eV_per_atom": 4.86, "band_gap_eV": 0.0, "states_at_fermi_level_per_eV_per_atom": 0.08, "unenhanced_sommerfeld_coefficient_mJ_per_K2_per_mol_of_atoms": 0.18, "density_g_per_cm3": 9.34, "volume_Å3_per_atom": 24.21, "magnetic_order": "none", "formation_energy_with_spin_orbit_eV_per_atom": -1.361, "band_gap_with_spin_orbit_eV": 0.0, "states_at_fermi_level_with_spin_orbit_per_eV_per_atom": 0.08, "dimensions_of_bonding": 3, "is_polar": false, "nearest_neighbours_Å": {"Pd–As": 2.59, "Ac–As": 3.32}, "neighbours": {"Ac": "6 As at 3.32 Å, 6 Pd at 3.32 Å and 2 Ac at 4.17 Å [AcAs₆ octahedron, angles 85 to 95°]", "Pd": "3 As at 2.59 Å and 6 Ac at 3.32 Å [PdAs₃ trigonal plane]", "As": "3 Pd at 2.59 Å and 6 Ac at 3.32 Å"}, "lowest_mixture_of_other_formulas": [{"formula": "AcAs", "space_group": "Fm-3m", "share_of_atoms": 0.444, "formation_energy_eV_per_atom": -1.782, "structure_is_by_analogy": true}, {"formula": "Ac2Pd6As", "space_group": "R-3m", "share_of_atoms": 0.333, "formation_energy_eV_per_atom": -0.831, "structure_is_by_analogy": true}, {"formula": "AcPd3As2", "space_group": "C2/m", "share_of_atoms": 0.222, "formation_energy_eV_per_atom": -0.903, "structure_is_by_analogy": true}], "energy_above_that_mixture_meV_per_atom": -95}, "structure": {"cell": {"a": 4.485, "c": 8.336}, "sites": [["Ac", "2a", 0, 0, 0], ["Pd", "2c", "1/3", "2/3", 0.25], ["As", "2d", "1/3", "2/3", 0.75]], "relaxed_in": "r²SCAN", "before_relaxation": {"source": "a calculated one from the Alexandria database", "space_group": "P6_3/mmc", "cell": {"a": 4.5, "c": 8.357}, "sites": [["Ac", "2a", 0, 0, 0], ["Pd", "2c", "1/3", "2/3", 0.25], ["As", "2d", "1/3", "2/3", 0.75]]}}, "notes_on_the_results": {"notes": ["Through its 6 As, Ac shares faces with 2 Ac, edges with 6 Ac and 6 Pd, and corners with 12 Ac (Ac–As–Ac 134°) and 6 Pd. Through its 3 As, Pd shares edges with 6 Ac, and corners with 6 Ac and 6 Pd (Pd–As–Pd 120°).", "The relaxed crystal is itself among the listed phases, one built by analogy with a form of LaPdAs.", "No lower state came from starting with parallel spins.", "It has no gap, as the valence and conduction bands overlap, by at least 0.41 eV.", "With spin–orbit coupling it has no gap, as the valence and conduction bands overlap by at least 0.40 eV. Without it there is none, as they overlap by at least 0.41 eV. The two overlaps come from different k-points, so a change in them needn't all be the coupling's."]}, "run_times": {"relaxation_and_ground_state": ["r²SCAN single point, 5 runs (6 atoms): from 16 s (75 k-points, spin-polarised) to 2.1 min (320 k-points, spin-polarised, light settings) on 4 vCPUs (Intel Xeon), summing to 3.6 min.", "r²SCAN relaxation (6 atoms, 405 k-points, 7 steps): 83 s on 4 vCPUs (Intel Xeon).", "r²SCAN single point with band energies, 3 runs (6 atoms, 405 k-points): from 35 s (bands at 147 k-points) to 63 s (bands at 10 k-points) on 4 vCPUs (Intel Xeon), summing to 2.4 min.", "r²SCAN single point with band energies (6 atoms, 405 k-points, bands at 412 k-points): 20 s on 16 vCPUs (Intel Xeon).", "r²SCAN single point with density of states (6 atoms, 196 k-points, 1,568-point k-mesh for the density of states): 27 s on 4 vCPUs (Intel Xeon).", "r²SCAN+SOC single point with density of states (6 atoms, 196 k-points, 1,568-point k-mesh for the density of states): 40 s on 16 vCPUs (AMD EPYC).", "r²SCAN+SOC single point with band energies (6 atoms, 196 k-points, bands at 9 k-points): 98 s on 4 vCPUs (Intel Xeon).", "Together these used 54 vCPU-minutes."]}}